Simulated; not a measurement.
{"formula": "RhZn2", "space_group": "I4_1/amd", "property": "plasma frequency and Fermi velocity", "method": {"name": "r²SCAN", "program": "The DFT code and BoltzTraP2 26.3.1", "known_error": "In our tests on 28 metals, its plasma frequencies missed the measured ones by 13% in the median and were mostly too high, most of all in the magnets Fe and FeSn, at 1.7 and 2.6 times the measured."}, "notes": ["BoltzTraP2 interpolated the bands from 335 irreducible k-points. The sums over the Fermi surface are at 300 K, without spin–orbit coupling. The plasma frequency is Drude's, unscreened. All electrons are taken to have one mean free path λ, which isn't calculated. Correlations that make electrons heavier are left out."], "caution": "The crystal's structure or ground state is in some doubt; see the notes after the results.", "values": {"plasma_frequency_eV": 4.36, "rms_fermi_velocity_1e5_m_per_s": 5.32, "resistivity_times_mean_free_path_1e-16_ohm_m2": 15.0, "lowest_plasma_frequency_eV": 2.9, "highest_plasma_frequency_eV": 4.93, "resistivity_times_mean_free_path_along_best_axis_1e-16_ohm_m2": 12.1, "resistivity_times_mean_free_path_along_worst_axis_1e-16_ohm_m2": 29.1}, "structure": {"origin_choice": 2, "cell": {"a": 3.728, "c": 23.409}, "sites": [["Rh", "8e", 0, 0.25, 0.2994], ["Zn", "8e", 0, 0.25, 0.1259], ["Zn", "8e", 0, 0.25, 0.7866]], "relaxed_in": "r²SCAN", "starting_structure": "a calculated one from the Alexandria database"}, "ground_state": {"method": "r²SCAN", "program": "dft", "energy_above_hull_meV_per_atom": 27, "magnetic_order": "none"}, "notes_on_the_results": {"notes": ["The plasma frequency is 4.93 eV in the ab plane and 2.90 along c, with a root mean square of 4.36. On their own k-mesh, these sums have 0.35 states per eV and atom at the Fermi level.", "The resistivity times λ is 12.1 × 10⁻¹⁶ Ω m² in the ab plane and 29.1 along c, with a harmonic mean of 15.0.", "The remaining notes are on the crystal's structure and ground state.", "The crystal lies 27 meV per atom above another structure of this formula, one from Alexandria in space group Cmcm."]}, "run_times": {"this_property": ["r²SCAN single point with band energies (12 atoms, 288 k-points, bands at 63 k-points): 28 s on 4 vCPUs (Intel Xeon).", "r²SCAN single point with band energies, 4 runs (12 atoms, 288 k-points): from 13 s (bands at 132 k-points) to 32 s (bands at 320 k-points) on 16 vCPUs (Intel Xeon), summing to 79 s.", "BoltzTraP2, band interpolation and Boltzmann transport, 3 runs (12 atoms, 9 bands): from 5 s (132 irreducible k-points) to 8 s (335 irreducible k-points) on 4 vCPUs (AMD EPYC), summing to 19 s.", "Together these used 24 vCPU-minutes."]}}